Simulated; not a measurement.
{"material": "amorphous Hf₅₂La₄₈ oxide", "family": "amorphous high-κ oxides", "design": {"base": "Hf", "second": "La", "second_percent": 48, "third": null, "third_percent": 0, "fourth": null, "fourth_percent": 0, "nitrogen": 0}, "nominal_atomic_percent": {"Hf": 18.84, "La": 17.39, "O": 63.77}, "method": "One cell of this glass, which learned potentials quenched from the melt and DFT then relaxed. One cell's values scatter about the glass's. Springs kept the hot anions from pairing. So fast a quench leaves more disorder than a real glass has, and the composition may really crystallise or unmix. VASP then calculated the cells in r²SCAN+rVV10 at one k-point, without spin. A cell counts as relaxed if no force is over 0.15 eV/Å. A learned potential proposes how the ions follow a strain or a field, and directions in which it slides are pinned. That can leave one cell's modulus a fifth too high. The moduli are Voigt's averages, an upper bound. Neighbours are counted within 1.32 times the cation's usual distance to its three nearest anions, and their means are over the cations. The mean bond length averages each kind of bond's median. The formation energy is from the elements' crystals and molecules, whose runs had their own cutoff and k-meshes, with no correction. The electrons' responses are plain r²SCAN's. The spectrum is of independent electrons on a finer mesh, with the empty bands raised by HSE06's shift. Tauc's line is fitted where α is 30,000 to 200,000 per cm, and no gap is given where it ends well below the cells' lowest transitions. The index is at 633 nm, from ε∞ in a finite field, with that spectrum's dispersion.", "check_against_measurements": {"summary": "Against measurements on dense films and bulk glasses of oxides and oxynitrides, this method's mean error, and its root-mean-square error in a change, were: density 1% low and 5% (45 cases); Young's modulus 18% low and 21% (29 cases); index 1% high and 3% (34 cases); dielectric constant κ 3% low and 37% (76 cases); Tauc gap 13% low and 23% (31 cases, and 1 with no value). Over amorphous materials of all sorts, they were 1% high and 2% for 50 bond lengths, and 1% high and 13% for 53 coordination numbers. No formation energy or thermal conductivity was compared.", "properties": {"density": {"bar": "met", "least_change_taken_as_resolved": "12%"}, "Young's modulus": {"bar": "missed, with an error in a change of 21% (23% among films), against a bar of 11% and 64% for predicting no change", "least_change_taken_as_resolved": "26%"}, "refractive index": {"bar": "missed, with an error in a change of 4.1% among films, against a bar of 3.5% and 19% for predicting no change", "least_change_taken_as_resolved": "7%"}, "dielectric constant κ": {"bar": "missed, with an error in a change of 37% (45% among films), against a bar of 15% and 90% for predicting no change", "least_change_taken_as_resolved": "57%"}, "Tauc gap": {"bar": "missed, with an error in a change of 23%, against a bar of 9% and 39% for predicting no change", "least_change_taken_as_resolved": "26%"}, "mean bond length": {"bar": "missed, with an error in a change of 2.7% among films, against a bar of 2% and 22% for predicting no change", "least_change_taken_as_resolved": "4%"}, "mean coordination number": {"bar": "missed, with an error in a change of 13% (15% among films), against a bar of 10% and 69% for predicting no change", "least_change_taken_as_resolved": "17%"}}}, "known_limit": "In the comparison with measurements, five of nine films with much La or Zr had a calculated κ of 1.6 to 1.8 times the measured one, though two of LaLuO₃ had a third too little. So a rise in κ that comes from adding either may not be real.", "atoms_in_the_cell": {"Hf": 19, "La": 18, "O": 65}, "density_g_per_cm3": 7.811, "youngs_modulus_gpa": 97.965, "mean_coordination": 6.703, "mean_bond_length_angstrom": 2.322, "formation_energy_ev_per_atom": -3.741, "bulk_modulus_gpa": 94.106, "shear_modulus_gpa": 36.926, "failures": [], "structure_from_the_learned_potential": {"cubic_cell_side_angstrom": 11.419, "positions_angstrom": {"Hf": [[1.689, 1.511, 3.433], [5.556, 2.673, 3.279], [11.002, 10.267, 3.105], [6.488, 7.425, 8.131], [2.84, 5.459, 3.639], [7.141, 2.601, 0.327], [10.86, 0.396, 8.833], [11.376, 6.255, 9.41], [5.278, 4.444, 8.973], [11.3, 8.644, 0.084], [11.059, 5.406, 5.747], [5.977, 2.113, 6.305], [2.084, 9.605, 9.187], [11.205, 6.279, 2.578], [7.164, 11.092, 8.273], [4.543, 1.155, 9.472], [5.738, 7.938, 2.433], [2.735, 3.313, 5.97], [4.979, 11.136, 3.041]], "La": [[2.856, 6.525, 11.15], [5.185, 9.239, 10.754], [7.839, 6.526, 11.343], [1.432, 10.802, 6.053], [2.41, 8.814, 2.852], [8.546, 4.66, 3.437], [8.832, 3.731, 7.995], [5.662, 5.514, 5.427], [10.615, 3.355, 0.44], [1.549, 0.248, 0.159], [3.097, 3.412, 0.939], [9.761, 8.732, 8.067], [1.417, 3.223, 9.082], [2.662, 6.952, 7.323], [8.105, 8.357, 4.843], [4.999, 9.894, 6.053], [9.304, 0.62, 5.621], [8.263, 10.683, 0.332]], "O": [[3.502, 8.083, 9.494], [11.325, 0.642, 4.188], [0.08, 8.315, 2.149], [5.815, 7.751, 6.095], [7.71, 1.436, 7.234], [2.238, 1.459, 5.518], [1.836, 5.653, 9.023], [0.703, 9.314, 4.461], [0.095, 10.148, 10.043], [1.043, 6.214, 4.428], [3.374, 5.357, 5.641], [5.881, 2.654, 10.042], [6.917, 5.618, 9.252], [0.468, 6.699, 11.321], [4.462, 9.666, 1.743], [3.805, 3.0, 7.954], [6.819, 3.672, 1.97], [1.48, 11.029, 2.399], [4.048, 7.175, 3.543], [3.702, 1.468, 2.823], [6.251, 0.056, 10.165], [4.408, 4.344, 2.87], [5.257, 0.626, 7.597], [8.931, 10.921, 9.286], [4.615, 3.119, 5.191], [0.816, 8.109, 8.597], [5.802, 0.778, 4.683], [9.527, 4.15, 5.767], [4.823, 6.091, 7.84], [11.41, 1.601, 10.378], [6.435, 3.869, 7.229], [10.732, 6.425, 7.376], [8.32, 4.017, 11.106], [7.236, 8.238, 9.856], [8.721, 1.494, 0.591], [9.916, 6.511, 4.291], [10.373, 1.972, 7.734], [5.115, 7.166, 0.673], [7.206, 8.776, 1.239], [8.161, 7.302, 7.109], [4.181, 4.709, 10.593], [3.569, 10.858, 10.037], [7.901, 10.193, 6.594], [2.873, 9.372, 7.227], [9.465, 6.285, 1.54], [2.045, 3.53, 3.985], [9.231, 10.246, 3.99], [9.92, 7.714, 10.162], [6.134, 9.527, 3.809], [1.45, 0.121, 8.403], [10.712, 4.292, 2.683], [1.877, 9.07, 0.048], [10.598, 4.432, 9.457], [1.07, 4.206, 6.697], [5.856, 9.473, 8.222], [10.39, 10.306, 1.082], [10.638, 10.703, 7.01], [1.353, 4.106, 11.179], [1.148, 2.131, 1.615], [1.88, 5.967, 1.974], [3.045, 1.927, 10.571], [6.921, 6.651, 3.556], [6.073, 1.123, 1.85], [3.489, 10.427, 4.291], [7.054, 3.109, 4.62]]}}, "structure_relaxed_by_dft": {"cubic_cell_side_angstrom": 11.379, "positions_angstrom": {"Hf": [[1.677, 1.522, 3.425], [5.543, 2.66, 3.239], [10.955, 10.25, 3.087], [6.44, 7.41, 8.103], [2.842, 5.454, 3.631], [7.095, 2.537, 0.295], [10.818, 0.381, 8.798], [11.344, 6.228, 9.405], [5.232, 4.425, 8.919], [11.284, 8.622, 0.077], [11.001, 5.385, 5.729], [5.981, 2.099, 6.249], [2.114, 9.588, 9.135], [11.179, 6.24, 2.573], [7.142, 11.075, 8.266], [4.498, 1.165, 9.413], [5.73, 7.902, 2.441], [2.738, 3.298, 5.944], [4.953, 11.095, 3.015]], "La": [[2.864, 6.512, 11.099], [5.186, 9.222, 10.726], [7.768, 6.46, 11.313], [1.421, 10.767, 6.014], [2.387, 8.769, 2.802], [8.533, 4.627, 3.435], [8.758, 3.711, 8.034], [5.649, 5.506, 5.407], [10.54, 3.364, 0.461], [1.508, 0.257, 0.166], [3.057, 3.406, 0.942], [9.704, 8.692, 8.082], [1.375, 3.187, 9.042], [2.598, 6.91, 7.276], [8.093, 8.345, 4.824], [4.99, 9.886, 6.021], [9.283, 0.646, 5.614], [8.248, 10.642, 0.389]], "O": [[3.528, 8.074, 9.465], [11.278, 0.661, 4.189], [11.373, 8.286, 2.14], [5.797, 7.737, 6.077], [7.689, 1.462, 7.263], [2.246, 1.449, 5.478], [1.829, 5.612, 8.989], [0.666, 9.272, 4.438], [0.131, 10.126, 9.995], [1.048, 6.194, 4.426], [3.368, 5.327, 5.622], [5.844, 2.64, 9.96], [6.876, 5.597, 9.204], [0.481, 6.677, 11.308], [4.462, 9.61, 1.721], [3.763, 2.975, 7.912], [6.797, 3.655, 1.912], [1.475, 11.001, 2.406], [4.047, 7.168, 3.551], [3.69, 1.474, 2.781], [6.246, 0.093, 10.157], [4.411, 4.347, 2.86], [5.244, 0.619, 7.548], [8.91, 10.889, 9.278], [4.611, 3.103, 5.153], [0.83, 8.07, 8.656], [5.767, 0.753, 4.656], [9.432, 4.176, 5.79], [4.773, 6.079, 7.806], [11.334, 1.609, 10.338], [6.39, 3.871, 7.171], [10.752, 6.44, 7.352], [8.264, 3.921, 10.939], [7.231, 8.213, 9.82], [8.708, 1.491, 0.668], [9.879, 6.512, 4.257], [10.35, 1.955, 7.684], [5.154, 7.116, 0.669], [7.249, 8.706, 1.277], [8.13, 7.289, 7.085], [4.171, 4.687, 10.557], [3.556, 10.829, 10.016], [7.867, 10.187, 6.58], [2.845, 9.315, 7.182], [9.466, 6.045, 1.471], [2.065, 3.524, 3.946], [9.166, 10.258, 3.939], [9.879, 7.688, 10.172], [6.119, 9.498, 3.794], [1.473, 0.151, 8.362], [10.737, 4.246, 2.796], [1.894, 9.034, 0.106], [10.544, 4.418, 9.426], [1.06, 4.19, 6.653], [5.84, 9.45, 8.21], [10.412, 10.323, 1.049], [10.609, 10.635, 6.999], [1.317, 4.119, 11.151], [1.107, 2.135, 1.611], [1.895, 6.036, 1.982], [3.014, 1.928, 10.531], [6.918, 6.61, 3.546], [6.044, 1.104, 1.805], [3.462, 10.385, 4.26], [7.06, 3.032, 4.579]]}}, "run_times": ["melt and quench on the learned potential PET-MAD-S 1.6 (with VASP's single points, to correct its pressure), 6 runs (97 to 102 atoms): 5,860 to 18,963 s each on 4 vCPUs (AMD EPYC).", "r²SCAN+rVV10 relaxation in VASP, 6 runs (97 to 102 atoms): 567 to 8,546 s each on 16 vCPUs (AMD EPYC, Intel Xeon).", "r²SCAN response to a field in VASP, 4 runs (97 to 102 atoms): 1,999 to 4,645 s each on 16 vCPUs (AMD EPYC, Intel Xeon).", "r²SCAN+rVV10 force constants in VASP, 4 runs (97 to 102 atoms): 1,140 to 1,541 s each on 16 vCPUs (AMD EPYC, Intel Xeon).", "r²SCAN+rVV10 elastic constants in VASP, 6 runs (97 to 102 atoms): 1,437 to 6,897 s each on 16 vCPUs (AMD EPYC).", "HSE06 levels in VASP, 4 runs (97 to 102 atoms): 555 to 710 s each on 16 vCPUs (AMD EPYC).", "r²SCAN optical spectrum in VASP, 4 runs (97 to 102 atoms): 879 to 1,340 s each on 16 vCPUs (AMD EPYC, Intel Xeon)."]}